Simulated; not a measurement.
{"formula": "PrPt2", "space_group": "Fd-3m", "property": "Seebeck coefficient against doping and temperature", "of": {"carriers": "electrons"}, "method": {"name": "Boltzmann equation at a constant relaxation time, on r²SCAN's bands with spin–orbit coupling", "program": "VASP 6.6.1 and BoltzTraP2 26.3.1", "known_error": "In our tests on six undoped semimetals at 300 K, it had the wrong sign in four, and missed the measured coefficients by 9 to 177 μV/K. In later tests with our DFT code on ScAs and WSi₂, whose bands overlap by over 1 eV, it had the right signs, and missed their small coefficients by up to 7 μV/K. Our only test on a doped crystal whose bands overlap by over 0.1 eV in r²SCAN was Cu₃SbSe₄, which is really a semiconductor, and there it missed measured coefficients by up to 340 μV/K."}, "notes": ["The bands are VASP's, with its own PAW files, since our DFT code can't give spin–orbit coupling with the PAW files that we made to hold 4f in the core. So their gap without the coupling can differ from the ground state's.", "Each mass is that of one parabolic band with as many electrons and the same conductivity or Seebeck coefficient. Those are of the electrons alone, and count the undoped crystal's own among them.", "While one sign of carrier conducts, the coefficient depends on how the relaxation time changes with energy, and not on its length. The second set of values has scattering in proportion to the density of states, which in doped crystals missed measurements by more, nearly always falling short, and sometimes had the wrong sign. Among undoped semimetals it had the measured sign in CoSi, NbP, NbAs, TaAs and ScAs, but on r²SCAN's bands not in Fe₂VAl.", "Doping only moves the Fermi level in the static crystal's bands, which is crude at 10²¹ per cm³. Phonon drag and polarons are left out, and whether the crystal can be so doped or so heated isn't calculated.", "The remaining notes are on the crystal's structure and ground state.", "Pr is calculated as trivalent, with its 4f electrons held in the core, so their moment and levels are left out. Its PAW file is pslibrary's, regenerated with an added f projector that was set by agreement with VASP.", "The ground state's values with spin–orbit coupling are our DFT code's without it, plus the changes that VASP finds in r²SCAN, since our DFT code can't add it with our PAW files that hold 4f electrons in the core."], "caution": "Some of these results are doubtful; see the notes after them.", "structure": {"origin_choice": 2, "cell": {"a": 7.79}, "sites": [["Pr", "8a", 0.125, 0.125, 0.125], ["Pt", "16d", 0.5, 0.5, 0.5]], "relaxed_in": "r²SCAN", "starting_structure": "a measured one from the Crystallography Open Database"}, "values": {"net_doping_per_cm3": [1e+18, 1e+19, 1e+20, 1e+21], "seebeck_coefficient_microvolt_per_K": {"300 K": [20, 20, 21, 18], "600 K": [33, 33, 33, 27], "900 K": [37, 37, 37, 30]}, "seebeck_coefficient_with_scattering_by_density_of_states_microvolt_per_K": {"300 K": [-5, -5, -4, 10], "600 K": [1, 1, 2, 18], "900 K": [6, 7, 8, 21]}, "conductivity_over_relaxation_time_1e18_per_ohm_m_s": {"300 K": [190, 190, 190, 150], "600 K": [190, 190, 190, 160], "900 K": [190, 190, 190, 170]}, "undoped_seebeck_coefficient_microvolt_per_K": {"300 K": 20, "600 K": 33, "900 K": 37}, "undoped_seebeck_coefficient_with_scattering_by_density_of_states_microvolt_per_K": {"300 K": -5, "600 K": 1, "900 K": 6}, "undoped_conductivity_over_relaxation_time_1e18_per_ohm_m_s": {"300 K": 190, "600 K": 190, "900 K": 190}, "undoped_carriers_of_each_sign_per_cm3": {"300 K": 1.4e+21, "600 K": 1.5e+21, "900 K": 1.7e+21}, "fermi_level_above_the_conduction_band_bottom_eV": {"300 K": [0.41, 0.41, 0.41, 0.49], "600 K": [0.42, 0.42, 0.42, 0.49], "900 K": [0.43, 0.43, 0.43, 0.49]}, "conductivity_mass_in_electron_masses": {"300 K": [0.58, 0.58, 0.58, 0.65], "600 K": [0.59, 0.59, 0.6, 0.65], "900 K": [0.62, 0.62, 0.63, 0.68]}, "seebeck_mass_in_electron_masses": {"300 K": [0.38, 0.39, 0.39, 0.71], "600 K": [0.59, 0.6, 0.61, 0.87], "900 K": [0.8, 0.8, 0.82, 1.0]}, "overlap_of_these_bands_eV": 0.72}, "ground_state": {"method": "r²SCAN", "program": "our DFT code", "energy_above_hull_meV_per_atom": 0, "magnetic_order_without_4f_moments": "none"}, "notes_on_the_results": {"notes": ["The undoped crystal's own electrons and holes change the coefficient by 10 μV/K or more up to 10²¹ per cm³ at 300 K, up to 10²¹ at 600 K and up to 10²¹ at 900 K, and the second set's often at heavier doping and lower temperature too. Those values, of which some even have their sign reversed, hang on the overlap, and on giving electrons and holes the same relaxation time.", "The bands have an overlap of 0.72 eV, against an overlap of 0.81 eV without spin–orbit coupling. A narrow gap or an overlap can change much with the method, and these results with it. The 4f electrons of Pr are held in the core. That leaves out their moments, which would scatter the carriers, and their levels, which may lie in the gap and trap them.", "Within 0.3 eV of their bottom, the conduction bands have minima at a point near k = (0.28, 0.09, 0.01) (24 valleys). Here k is in the reciprocal axes of the conventional cell. Valleys with a barrier of under 15 meV between them count as one.", "BoltzTraP2 interpolated the bands from 600 k-points that symmetry leaves distinct, and misses further points in and around the overlap by about 1 meV.", "If the real crystal has a gap, even HSE06 may leave it too narrow or closed, since the structure was relaxed without one, which can move the bonds that set it.", "The undoped values hang on the overlap, and the coefficient above all on the assumption that electrons and holes have the same relaxation time. At 300 K the two sets disagree even in its sign, so the bands alone don't settle it.", "No doping that was calculated gives the coefficient the carriers' own sign, so they have no power factor."]}, "run_times": {"this_property": ["VASP, r²SCAN single point, 2 runs (6 atoms): 45 s (4×4×4 k-mesh, light settings) and 1.7 min (7×7×7 k-mesh) on 4 vCPUs (AMD EPYC).", "VASP, r²SCAN single point with band energies (6 atoms, 7×7×7 k-mesh, bands at 234 k-points): 8.1 min on 4 vCPUs (AMD EPYC).", "VASP, r²SCAN+SOC single point with band energies, 4 runs (6 atoms, 432 k-points): from 5.1 min (bands at 20 k-points) to 26 min (bands at 251 k-points) on 16 vCPUs (Intel Xeon), summing to 70 min.", "BoltzTraP2, band interpolation and Boltzmann transport (6 atoms, 10 bands, 600 irreducible k-points): 24 s on 4 vCPUs (AMD EPYC).", "BoltzTraP2, band interpolation and search for valleys (6 atoms, 10 bands, 600 irreducible k-points): 20 s on 4 vCPUs (AMD EPYC).", "Together these used 19 vCPU-hours."]}}